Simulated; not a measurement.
{"material": "amorphous Sb₁₄In₇Ge₅Se₇₄", "family": "infrared chalcogenide glasses", "design": {"base": "Se", "second": "Sb", "second_percent": 14, "third": "Ge", "third_percent": 5, "fourth": "In", "fourth_percent": 7}, "nominal_atomic_percent": {"Ge": 5.0, "In": 7.0, "Sb": 14.0, "Se": 74.0}, "method": "One cell of this glass, which learned potentials quenched from the melt and DFT then relaxed. One cell's values scatter about the glass's. The melts were cooled under a load, which was chosen to bring six trial glasses near their measured densities. So fast a quench leaves more disorder than a real glass has, and the composition may really crystallise or unmix. VASP then calculated the cells in r²SCAN+rVV10 at one k-point, without spin. A cell counts as relaxed if no force is over 0.15 eV/Å. A learned potential proposes how the ions follow a strain or a field, and directions in which it slides are pinned. That can leave one cell's modulus a fifth too high. The moduli are Voigt's averages, an upper bound. Neighbours are counted within 0.4 Å of the sum of their covalent radii but not across four-membered rings, and their means are over the atoms. The mean bond length averages each kind of bond's median. The formation energy is from the elements' crystals and molecules, whose runs had their own cutoff and k-meshes, with no correction. The electrons' responses are plain r²SCAN's. The spectrum is of independent electrons on a finer mesh, with the empty bands raised by HSE06's shift. Tauc's line is fitted where α is 100,000 to 400,000 per cm. The index is at 1550 nm, from that spectrum alone. The index leaves out the defects' absorption, below the Tauc gap or under 0.25 eV in r²SCAN. A nearly gapless cell's index can be a fifth from the others'.", "check_against_measurements": {"summary": "Against measurements on chalcogenide films and glasses, this method's mean error, and its root-mean-square error in a change, were: density 3% low and 4% (32 cases, and 1 with no value); Young's modulus 14% low and 20% (32 cases); index 7% high and 11% (18 cases); dielectric constant κ 4% high and 24% (8 cases, and 2 with no value); Tauc gap 22% low and 29% (27 cases). Over amorphous materials of all sorts, they were 1% high and 2% for 50 bond lengths, and 1% high and 13% for 53 coordination numbers. Between like materials the Tauc gap did no better than predicting no change. There were too few cases to judge dielectric constant κ. No formation energy or thermal conductivity was compared.", "properties": {"density": {"bar": "met", "least_change_taken_as_resolved": "10%"}, "Young's modulus": {"bar": "missed, with an error in a change of 20%, against a bar of 13% and 44% for predicting no change", "least_change_taken_as_resolved": "22%"}, "refractive index": {"bar": "missed, with an error in a change of 11%, against a bar of 3.5% and 22% for predicting no change", "least_change_taken_as_resolved": "13%"}, "mean bond length": {"bar": "missed, with an error in a change of 2.7% among films, against a bar of 2% and 22% for predicting no change", "least_change_taken_as_resolved": "4%"}, "mean coordination number": {"bar": "missed, with an error in a change of 13% (15% among films), against a bar of 10% and 69% for predicting no change", "least_change_taken_as_resolved": "17%"}}, "failed": {"Tauc gap, between like materials": "an error in a change of 29%, against a bar of 9% and 24% for predicting no change"}}, "atoms_in_the_cell": {"Ge": 5, "In": 7, "Sb": 15, "Se": 76}, "density_g_per_cm3": 4.836, "youngs_modulus_gpa": 17.294, "mean_coordination": 2.583, "mean_bond_length_angstrom": 2.55, "formation_energy_ev_per_atom": -0.158, "static_dielectric_constant": 15.417, "refractive_index": 2.974, "tauc_gap_ev": 1.301, "bulk_modulus_gpa": 15.76, "shear_modulus_gpa": 6.565, "electronic_dielectric_constant": 8.327, "hse06_gap_between_levels_at_gamma_ev": 1.589, "failures": [], "structure_from_the_learned_potential": {"cubic_cell_side_angstrom": 14.407, "positions_angstrom": {"Ge": [[8.716, 11.608, 10.427], [8.129, 4.236, 9.744], [5.796, 13.631, 9.403], [1.761, 12.015, 4.192], [5.1, 10.349, 9.556]], "In": [[3.699, 0.042, 4.701], [10.996, 2.233, 6.558], [6.007, 4.686, 14.29], [12.994, 4.258, 3.095], [0.692, 9.493, 8.371], [9.509, 13.333, 5.061], [2.742, 7.568, 13.506]], "Sb": [[6.637, 7.717, 3.04], [9.561, 9.436, 4.736], [11.906, 10.534, 12.159], [0.874, 9.768, 1.528], [4.619, 13.956, 1.038], [12.484, 11.672, 6.478], [2.168, 1.797, 13.526], [7.574, 1.593, 3.967], [4.304, 3.164, 2.606], [13.48, 7.211, 11.716], [5.324, 6.532, 9.368], [12.191, 3.074, 13.769], [8.449, 5.095, 6.278], [13.605, 6.923, 0.791], [9.79, 6.024, 12.852]], "Se": [[10.054, 4.324, 8.272], [12.237, 0.075, 2.697], [10.683, 5.976, 5.161], [3.464, 3.983, 0.061], [2.705, 0.861, 2.225], [11.463, 5.451, 0.943], [9.866, 11.404, 6.799], [13.289, 6.461, 9.208], [4.188, 0.256, 12.994], [14.125, 2.497, 1.55], [8.737, 11.022, 12.766], [1.57, 11.945, 8.529], [1.872, 2.577, 10.999], [7.923, 2.468, 11.356], [12.95, 8.948, 6.838], [14.039, 6.586, 3.337], [1.737, 4.777, 5.112], [0.126, 3.026, 5.296], [10.484, 8.457, 11.582], [12.592, 10.854, 3.982], [10.647, 3.736, 4.13], [13.474, 0.969, 12.423], [14.23, 9.652, 10.997], [4.725, 12.201, 10.942], [11.487, 0.175, 8.212], [11.034, 11.61, 9.92], [1.408, 6.058, 11.828], [0.926, 9.998, 5.019], [11.469, 4.482, 11.604], [7.349, 12.668, 13.688], [8.578, 1.077, 6.462], [13.242, 3.601, 7.161], [10.415, 11.368, 3.138], [7.457, 9.877, 9.339], [8.96, 8.891, 0.791], [12.66, 9.386, 0.763], [3.227, 4.318, 6.841], [6.129, 1.697, 1.421], [10.433, 1.496, 2.284], [1.979, 10.017, 13.635], [5.254, 10.306, 0.945], [1.281, 13.958, 5.45], [13.766, 0.577, 8.66], [4.145, 11.984, 4.036], [8.899, 14.04, 0.545], [3.34, 6.959, 1.635], [2.36, 7.995, 6.892], [12.29, 13.841, 13.729], [5.657, 6.28, 5.002], [5.656, 12.821, 7.133], [10.165, 0.268, 13.078], [5.207, 2.039, 5.233], [3.69, 8.695, 10.397], [8.117, 13.842, 9.874], [5.257, 6.685, 12.733], [8.229, 7.507, 7.233], [6.325, 4.182, 8.204], [12.016, 14.354, 5.098], [11.65, 8.002, 8.582], [7.397, 13.466, 3.555], [3.877, 9.062, 2.538], [9.337, 7.432, 2.682], [4.551, 4.936, 11.299], [2.616, 0.691, 9.876], [7.11, 10.022, 4.353], [4.871, 1.401, 9.411], [8.233, 3.575, 13.392], [6.708, 8.755, 0.02], [0.969, 12.317, 1.917], [0.209, 4.067, 14.135], [0.004, 13.092, 9.91], [6.713, 4.807, 2.362], [5.91, 7.851, 6.73], [2.748, 6.143, 8.389], [4.357, 10.859, 7.33], [8.222, 6.371, 10.702]]}}, "structure_relaxed_by_dft": {"cubic_cell_side_angstrom": 14.563, "positions_angstrom": {"Ge": [[8.126, 11.862, 10.761], [8.15, 4.319, 9.775], [5.455, 13.696, 9.172], [1.961, 12.11, 4.252], [4.626, 10.459, 9.515]], "In": [[4.644, 13.805, 5.095], [10.79, 2.336, 6.798], [5.774, 4.702, 14.169], [13.169, 4.057, 3.278], [0.892, 9.438, 9.062], [9.52, 13.589, 5.436], [2.928, 8.099, 13.4]], "Sb": [[7.014, 7.599, 2.831], [9.465, 9.611, 4.876], [11.429, 10.692, 12.649], [1.34, 9.969, 1.584], [5.125, 14.063, 0.622], [12.139, 11.442, 7.17], [2.583, 1.547, 13.219], [7.529, 1.675, 4.098], [4.11, 2.719, 2.355], [13.52, 7.736, 12.174], [5.157, 6.415, 9.209], [11.828, 3.513, 13.977], [8.679, 5.387, 6.202], [14.399, 6.473, 1.129], [9.689, 6.372, 12.854]], "Se": [[10.08, 4.549, 8.315], [12.523, 0.3, 3.56], [10.891, 6.211, 5.207], [3.252, 3.819, 14.432], [2.939, 0.429, 1.707], [11.834, 5.533, 1.091], [9.531, 11.572, 7.147], [13.977, 7.143, 9.56], [4.916, 0.565, 12.77], [14.254, 2.26, 1.669], [7.538, 11.863, 13.079], [0.973, 12.022, 8.587], [2.384, 2.868, 10.92], [8.076, 2.551, 11.386], [12.442, 8.887, 6.681], [14.207, 6.411, 3.692], [1.852, 4.485, 5.19], [0.146, 2.873, 5.545], [10.337, 8.62, 11.557], [12.633, 11.288, 4.564], [10.752, 3.639, 4.269], [0.025, 14.153, 11.64], [13.87, 10.257, 11.598], [4.166, 12.449, 10.696], [11.514, 1.123, 9.129], [10.506, 11.975, 10.545], [1.236, 6.492, 12.293], [0.847, 10.106, 5.078], [11.588, 4.896, 11.784], [8.313, 13.987, 13.682], [8.397, 1.172, 6.658], [13.364, 3.84, 7.364], [10.564, 11.8, 3.553], [6.983, 9.925, 9.837], [9.462, 9.562, 0.983], [13.618, 8.944, 0.696], [3.407, 4.028, 6.87], [6.313, 1.742, 1.335], [10.558, 1.417, 2.959], [2.42, 10.609, 13.873], [5.559, 9.725, 0.273], [2.02, 13.99, 5.622], [13.433, 2.473, 9.254], [4.177, 11.737, 3.55], [10.158, 13.387, 0.509], [3.097, 6.918, 1.329], [2.019, 8.766, 6.659], [13.803, 13.106, 13.596], [5.769, 6.215, 4.736], [5.911, 12.446, 7.126], [12.132, 14.526, 14.53], [5.075, 1.842, 5.021], [3.216, 8.751, 10.374], [7.7, 14.023, 9.872], [5.301, 7.001, 12.793], [8.106, 7.727, 7.182], [6.352, 4.249, 8.215], [12.132, 0.113, 5.901], [11.876, 7.842, 8.686], [7.391, 13.685, 3.755], [4.473, 8.663, 2.156], [9.996, 7.971, 2.675], [4.548, 5.135, 11.48], [2.278, 1.081, 9.397], [7.066, 10.049, 4.172], [4.421, 1.15, 8.467], [8.148, 3.709, 13.407], [7.622, 8.562, 14.429], [0.55, 12.335, 2.288], [14.44, 3.365, 14.127], [13.781, 13.118, 9.633], [6.602, 4.924, 2.053], [5.799, 7.729, 6.546], [2.771, 5.768, 8.366], [4.121, 10.739, 7.165], [8.184, 6.477, 10.712]]}}, "run_times": ["melt and quench on a learned NEP in LAMMPS, and an anneal on PET-MAD-S 1.6, 6 runs (97 to 103 atoms): 1,058 to 1,696 s each on 4 vCPUs (AMD EPYC).", "r²SCAN+rVV10 relaxation in VASP, 6 runs (97 to 103 atoms): 881 to 2,306 s each on 16 vCPUs (AMD EPYC).", "r²SCAN response to a field in VASP, with no result, 2 runs: 91 to 153 s each on 16 vCPUs (AMD EPYC).", "r²SCAN+rVV10 elastic constants in VASP, 6 runs (97 to 103 atoms): 816 to 1,645 s each on 16 vCPUs (AMD EPYC).", "HSE06 levels in VASP, 4 runs (97 to 103 atoms): 178 to 279 s each on 16 vCPUs (AMD EPYC, Intel Xeon).", "r²SCAN optical spectrum in VASP, 4 runs (97 to 103 atoms): 672 to 1,467 s each on 16 vCPUs (AMD EPYC).", "r²SCAN response to a field in VASP, 2 runs (97 to 103 atoms): 2,506 to 4,132 s each on 16 vCPUs (AMD EPYC).", "r²SCAN+rVV10 force constants in VASP, 2 runs (97 to 103 atoms): 899 to 1,086 s each on 16 vCPUs (AMD EPYC, Intel Xeon)."]}